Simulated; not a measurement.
{"formula": "CuNi3O4", "space_group": "Cmmm", "property": "refractive index and optical absorption", "method": {"name": "r²SCAN+U by independent particles, moved to HSE06's gap, without excitons, local fields, phonons or spin–orbit coupling", "program": "dft", "known_error": "We have no test on magnets, and in our tests on 54 other crystals with direct gaps over 1.2 eV, it missed the refractive index measured below the gap by 3% on average."}, "notes": ["HSE06 can hold up moments and open a false gap in a compound that is really a metal, as many with one d electron or a mixed valence are.", "The onsets share the error of HSE06's gap. In our tests on 44 magnetic insulators of 3d metals, HSE06 missed the measured gap, mostly an edge of absorption, by 0.7 eV on average, and was usually too wide.", "The remaining notes are on the crystal's structure and ground state.", "r²SCAN binds monovalent Cu in oxides too weakly against divalent Cu and the metal, by about 0.1 eV for each Cu atom in our test against measurement. So it makes Cu₂O unstable against CuO and Cu, though the real one is stable.", "r²SCAN+U can choose the wrong magnetic order, or give one to a crystal that really has none."], "caution": "Some of these results are doubtful; see the notes after them.", "values": {"refractive_index_at_long_wavelengths": 2.32, "electronic_permittivity": 5.36, "refractive_index_at_589_nm": 2.46, "refractive_index_at_589_nm_by_polarisation": {"along a": 2.54, "along b": 2.29, "along c": 2.55}, "birefringence_at_long_wavelengths": 0.193, "birefringence_at_589_nm": 0.253, "abbe_number": null, "onset_of_direct_absorption_at_1_per_μm_eV": 3.05, "onset_above_band_gap_eV": 0.58, "onset_of_direct_absorption_at_10_per_μm_eV": 3.12, "direct_absorption_at_589_nm_per_μm": 0, "efficiency_of_an_ideal_solar_cell_0.5_μm_thick_by_direct_absorption_percent": 3.1}, "structure": {"cell": {"a": 5.825, "b": 8.785, "c": 2.901}, "sites": [["Cu", "2a", 0, 0, 0], ["Ni", "2b", 0.5, 0, 0], ["Ni", "4f", 0.25, 0.25, 0.5], ["O", "4h", 0.236, 0, 0.5], ["O", "4i", 0, 0.2718, 0]], "relaxed_in": "r²SCAN+U (U = 2.4 eV on Ni)", "starting_structure": "a calculated one from the Materials Project"}, "ground_state": {"method": "r²SCAN+U", "program": "dft", "energy_above_hull_meV_per_atom": 48, "magnetic_order": "antiferromagnetic", "kind_of_order_is_decided_in_this_method": false}, "notes_on_the_results": {"notes": ["Every transition is moved up by 2.13 eV, which makes the least direct gap 3.05 eV, as in HSE06. The band gap in HSE06 is 2.47 eV, and without phonons nothing is absorbed between the two.", "The transition across r²SCAN+U's least direct gap is weak: its Kane energy 2|p|²/m is 0.35 eV, as a mean over polarisations (1.1 along a, 0.00 along b and 0.00 along c). No transition at that point up to 3.0 eV higher has a mean Kane energy of 1 eV. But absorption is strong just above that gap, so the transition across the least direct gap doesn't describe the edge.", "Some polarisation reaches 1 per μm at 3.05 eV, and at 3.18 eV all of them do, a spread of 0.13 eV. By axis, it is first reached at 3.05 eV along a, 3.18 eV along b and 3.09 eV along c.", "Up to 10 eV, the mean ε₂, smoothed, has peaks of 7.6 at 3.5 eV, 2.0 at 4.2 eV, 4.0 at 4.9 eV and 8.7 at 6.4 eV.", "The mean index rises by 0.1606 from 656 to 486 nm, for an Abbe number of 9.1, which doesn't count, since with phonons the crystal would absorb some of that light across its indirect gap.", "Sunlight (AM1.5G) offers 6.6 mA/cm² above the band gap of 2.47 eV, of which a film 500 nm thick on a mirror, with no reflection at its front, absorbs 1.6 by direct transitions. With only the radiative loss of a perfect absorber with that gap, a film's efficiency would be 3.1%. With so indirect a gap a real film also absorbs with a phonon's help, as silicon does, and could be far more efficient. That is as uncertain as the absorption near the edge.", "The shift exceeds the gap that it corrects, so the strength of the absorption near the edge is uncertain. Where that absorption is strong, the index is uncertain too, even at long wavelengths. In a magnet one shift for all transitions is crude, and those within an ion's own shell, which colour many such crystals, are missing.", "The remaining notes are on the crystal's structure and ground state.", "The magnetic order is undecided, since the lowest states are too close to rank with confidence.", "The gap depends on the order: in r²SCAN+U and on the same k-points, another state, with a net moment of 1.0 μB per formula unit, has a gap that is 0.07 eV narrower.", "The crystal has moments on Cu, which has no U, and in our tests on such compounds the gap in r²SCAN+U was typically a third of HSE06's."]}, "run_times": {"this_property": ["HSE06 single point with band energies (16 atoms, 48 k-points, bands at 5 k-points, spin-polarised): 32 s on 16 vCPUs (AMD EPYC).", "r²SCAN+U single point with independent-particle optics, 2 runs (16 atoms, 300 k-points, spin-polarised): 41 s (1 k-point for the optics, 50 empty bands) and 14 min (68 empty bands) on 16 vCPUs (AMD EPYC).", "Together these used 4.0 vCPU-hours."]}}